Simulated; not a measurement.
{"material": "amorphous ZrSiO₄", "defect": "interstitial Cu", "method": "These results are calculated by density functional theory, in the hybrid HSE06 unless a key names another functional. The film is modelled by 6 periodic cells, with no surface, which were chosen from 8 for a low energy, a wide gap and few dangling bonds. First the learned potential PET-MAD-S 1.6 quenched them from the melt at about 70 K/ps, with springs to keep hot anions from pairing. r²SCAN then aged each by keeping whichever of over 100 local disturbances lowered it, and r²SCAN+rVV10 relaxed it to zero stress. Plain r²SCAN then relaxed its atoms once more. Each site is a random hollow of a cell. The film only relaxes about the defect, and isn't melted or annealed with it, so an impurity that was there during growth may be bonded otherwise. The search can move the defect by a bond or more, and to another place at each charge. Our plane-wave PAW DFT code relaxed each charge at fixed volume and spin, first in r²SCAN (500 eV) from distorted starts and from the neighbouring charges' structures, and then in HSE06 (450 eV) from the best of those, at Γ. Spin–orbit coupling and zero-point motion are left out. Charged cells have Kumagai and Oba's correction, and vertical levels that of Gake et al., both in our own code, with the film's dielectric constants from perturbation theory in r²SCAN, at Γ in one to three of its cells.", "known_error": "In our tests, mostly on vacancies, H and main-group guests in oxides and nitrides, a site's thermodynamic level in HSE06 moved by 0.05 eV in VASP at the same structures (root mean square), by 0.2 in a cell four times as large, and by 0.2 with 60% more starts, which moved a mean of six sites by 0.1. Most hardly moved, and a few by 1 eV or more. Those starts moved HSE06's vertical levels by 0.4 eV, and formation energies in both HSE06 and r²SCAN by 0.2, apart from two sites in Si₃N₄. Where we compared them, HSE06's gaps of such cells lay from about 1.5 eV under measured ones (SiO₂ and AlN) to about 1 over (Nb₂O₅), so whether a level near an edge is in a real film's gap isn't settled.", "check_against_measurements": "In HSE06, eleven vertical levels in amorphous oxides were 0.9 eV from measured absorption, photoemission and detrapping energies (root mean square), which misses our bar of 0.6, though an absorption also has the attraction that these leave out. The error in a change was 1.2 eV, against 2.1 for predicting none. HSE06's thermodynamic levels in two silicate glasses failed against redox potentials in melts: under 80% of pairs were in order, and changes were worse than predicting none. A melt compensates each charge and these cells don't, and the errors follow the defect's charge, by about 1 eV for each unit.", "definitions": "A level is the Fermi level at which two relaxed charges are equal in energy, whatever barrier lies between them. A vertical level keeps the atoms of its first charge, and has no attraction between electron and hole. Each method's edges are its own highest filled and lowest empty levels of the same cell with nothing added. They can be tail states, and they and the film's own traps can lie on the miscoordinated atoms that a fast quench leaves. U is the level at which a charge gains an electron less that at which it loses one. It is given only at sites where every carrier is on or beside the defect, and the spin on the Cu changes in both steps with no bond between anions made or broken, so its mean needn't be the difference of the mean levels. A carrier counts as spread if under about half of it lies in a sphere of 15 atoms' volume. So small a cell can't hold a shallow, hydrogen-like state. A state with no unpaired electron is spin-restricted. Each method has its own state of each charge, which is the lowest that it found, except that one with a spread carrier has to be 0.7 eV lower to count, and one with a carrier trapped elsewhere 0.5 eV. Charges that weren't tried can be lower, as the film itself can trap further carriers. A bond is any contact within 0.45 Å of the covalent radii's sum that no third atom bridges at over 80°. Formation energies have the Fermi level at the method's own valence edge, and exchange atoms with fcc Cu. They leave out what the glass itself gained, where undoing the defect shows a gain. If the Cu held all the change, its formal valence would be the charge. An atom's spin or share is that in its Voronoi cell.", "charges_tried": ["+3", "+2", "+1", "0", "−1"], "site": "6 of 6", "place_angstrom": [11.14, 1.78, 4.01], "the_host_cells_atoms_by_number_of_bonds_in_r2scan": {"O": {"2": 35, "3": 34, "4": 3}, "Si": {"4": 18}, "Zr": {"5": 2, "6": 10, "7": 6}}, "structure_before_relaxing_made_from_the_r2scan_host": {"lattice_angstrom": [[11.493, 0.127, -0.229], [0.129, 11.53, 0.532], [-0.223, 0.533, 11.874]], "positions_angstrom": {"O1": [0.69, 11.19, 5.48], "O2": [3.76, 3.92, 1.26], "O3": [10.2, 10.14, 3.83], "O4": [6.95, 8.45, 7.84], "O5": [6.27, 6.02, 8.61], "O6": [3.19, 11.39, 8.85], "O7": [3.93, 5.15, 7.48], "O8": [8.71, 8.94, 1.39], "O9": [8.44, 11.08, 5.5], "O10": [2.68, 10.1, 6.4], "O11": [10.08, 3.16, 7.82], "O12": [5.23, 7.72, 4.8], "O13": [10.98, 7.57, 9.25], "O14": [10.46, 5.07, 10.06], "O15": [11.54, 8.64, 5.4], "O16": [4.95, 1.86, 7.53], "O17": [3.82, 9.1, 10.24], "O18": [7.54, 11.36, 7.92], "O19": [10.24, 3.72, 0.63], "O20": [3.02, 7.05, 5.9], "O21": [3.48, 1.28, 5.2], "O22": [6.88, 4.84, 4.14], "O23": [6.75, 7.47, 2.42], "O24": [1.28, 9.05, 11.17], "O25": [6.57, 9.98, 9.75], "O26": [8.97, 4.36, 5.8], "O27": [11.13, 8.78, 13.45], "O28": [5.29, 3.03, 3.14], "O29": [2.55, 6.64, 0.9], "O30": [4.29, 5.33, 4.16], "O31": [8.18, 4.93, 10.75], "O32": [4.55, 6.66, 10.72], "O33": [1.39, 9.73, 3.57], "O34": [9.21, 3.63, 3.26], "O35": [4.28, 10.37, 4.34], "O36": [6.21, 10.03, 1.52], "O37": [0.1, 1.9, 9.8], "O38": [2.37, 0.59, 2.05], "O39": [9.17, 9.41, 8.63], "O40": [11.55, 9.71, 7.76], "O41": [2.96, 7.49, 3.36], "O42": [4.43, 7.83, 7.79], "O43": [8.82, 8.46, 5.57], "O44": [0.95, 11.07, 9.72], "O45": [5.23, 10.45, 7.42], "O46": [7.61, 9.39, 3.67], "O47": [5.19, 3.4, 5.66], "O48": [7.07, 6.38, 6.16], "O49": [8.57, 1.82, 6.14], "O50": [11.35, 6.31, 6.96], "O51": [7.18, 7.32, 10.57], "O52": [2.22, 6.84, 8.62], "O53": [2.78, 11.99, 0.08], "O54": [0.15, 0.36, 0.32], "O55": [9.56, 6.41, 0.81], "O56": [5.38, 3.83, 9.91], "O57": [4.55, 0.02, 10.54], "O58": [10.07, 11.45, 10.59], "O59": [1.4, 2.62, 0.62], "O60": [7.43, 3.57, 7.74], "O61": [6.29, 3.94, 0.83], "O62": [5.07, 1.53, 1.05], "O63": [3.18, 9.65, 1.08], "O64": [9.4, 2.46, 10.74], "O65": [1.08, 3.78, 8.33], "O66": [8.83, 6.71, 8.18], "O67": [0.55, 1.43, 7.18], "O68": [9.76, 8.74, 11.14], "O69": [8.99, 6.11, 3.79], "O70": [1.56, 5.66, 10.85], "O71": [0.67, 4.98, 2.42], "O72": [6.17, 1.0, 5.34], "Si73": [4.84, 1.78, 5.86], "Si74": [0.12, 2.5, 8.3], "Si75": [5.39, 4.18, 4.24], "Si76": [7.24, 8.97, 2.07], "Si77": [8.52, 4.61, 4.3], "Si78": [9.54, 4.05, 10.99], "Si79": [10.55, 1.3, 10.58], "Si80": [7.65, 9.83, 8.53], "Si81": [5.1, 3.08, 1.51], "Si82": [3.36, 6.64, 7.47], "Si83": [7.32, 6.81, 7.65], "Si84": [8.76, 3.23, 6.93], "Si85": [0.22, 9.81, 4.7], "Si86": [9.93, 8.02, 0.87], "Si87": [7.61, 0.58, 5.95], "Si88": [3.86, 6.85, 4.49], "Si89": [8.87, 9.81, 4.64], "Si90": [1.6, 1.04, 0.66], "Zr91": [2.65, 11.39, 4.5], "Zr92": [10.99, 9.79, 9.79], "Zr93": [1.9, 8.35, 1.93], "Zr94": [1.38, 11.11, 7.67], "Zr95": [9.2, 6.89, 10.25], "Zr96": [5.49, 4.02, 8.0], "Zr97": [1.93, 4.5, 0.93], "Zr98": [0.52, 5.55, 8.96], "Zr99": [2.58, 10.75, 10.82], "Zr100": [4.62, 11.22, 1.19], "Zr101": [10.51, 8.03, 7.04], "Zr102": [10.24, 4.96, 2.11], "Zr103": [5.49, 8.12, 9.6], "Zr104": [6.39, 4.79, -0.94], "Zr105": [2.58, 7.43, 10.82], "Zr106": [4.42, 9.31, 6.1], "Zr107": [7.33, 7.28, 4.37], "Zr108": [5.13, 11.56, 9.09], "Cu109": [11.14, 1.78, 4.01]}}, "gap_in_hse06_ev": 5.68, "gap_in_r2scan_ev": 4.44, "levels": [{"charges": "+3/+2", "above_valence_edge_in_hse06_ev": 0.47, "below_conduction_edge_in_hse06_ev": 5.2, "above_valence_edge_in_r2scan_ev": -0.14, "notes_on_hse06": ["Here a carrier lies mainly on the film's atoms beyond the defect's first neighbours at charge +3, in a trap that the film has anyway or that the defect made."]}, {"charges": "+2/+1", "above_valence_edge_in_hse06_ev": 1.58, "below_conduction_edge_in_hse06_ev": 4.09, "above_valence_edge_in_r2scan_ev": 0.91}, {"charges": "+1/0", "above_valence_edge_in_hse06_ev": 4.94, "below_conduction_edge_in_hse06_ev": 0.74, "above_valence_edge_in_r2scan_ev": 3.93}, {"charges": "0/−1", "above_valence_edge_in_hse06_ev": 4.52, "below_conduction_edge_in_hse06_ev": 1.16, "above_valence_edge_in_r2scan_ev": 3.62}, {"charges": "+1/−1", "above_valence_edge_in_hse06_ev": 4.73, "below_conduction_edge_in_hse06_ev": 0.95, "above_valence_edge_in_r2scan_ev": 3.78}], "vertical_levels": [{"from_charge": "+2", "to_charge": "+1", "above_valence_edge_in_hse06_ev": 3.05, "below_conduction_edge_in_hse06_ev": 2.62}, {"from_charge": "+1", "to_charge": "+2", "above_valence_edge_in_hse06_ev": 0.01, "below_conduction_edge_in_hse06_ev": 5.67}, {"from_charge": "0", "to_charge": "+1", "above_valence_edge_in_hse06_ev": 3.64, "below_conduction_edge_in_hse06_ev": 2.04}, {"from_charge": "−1", "to_charge": "0", "above_valence_edge_in_hse06_ev": 1.44, "below_conduction_edge_in_hse06_ev": 4.24}], "u_by_charge_in_hse06_ev": {"+1": 3.35, "0": -0.42}, "states_in_hse06": [{"charge": "+3", "unpaired_electrons": 2, "carriers": "some trapped elsewhere in the film", "lowest_of_the_charges_tried_at_fermi_levels": "below 0.47 eV", "formation_energy_in_r2scan_ev": -1.96, "correction_included_in_hse06_ev": 1.84, "bonds_of_the_added_Cu": "O at 1.88, O at 1.95, O at 1.96, O at 2.28 Å", "atoms_with_most_spin": [{"atom": "Cu109", "spin": 0.76}, {"atom": "O2", "spin": 0.47, "from_the_added_atom_angstrom": 7.1, "bonds": "Si at 1.66, Zr at 2.05 Å"}, {"atom": "O59", "spin": 0.47, "from_the_added_atom_angstrom": 5.9, "bonds": "Si at 1.63, Zr at 2.04 Å"}], "other_minima": [{"uncorrected_energy_over_this_in_hse06_ev": 0.21, "unpaired_electrons": 2}], "unpaired_electrons_tried_in_either_method": [0, 2], "starts": {"HSE06": 3, "r²SCAN": 25}, "largest_force_ev_per_angstrom": 0.029, "relaxed_positions_of_atoms_that_moved_over_0.15_angstrom": {"O1": [0.45, 11.28, 5.58], "O2": [3.44, 3.77, 1.12], "O9": [8.71, 11.22, 5.46], "O14": [10.36, 5.09, 9.91], "O19": [10.83, 4.08, 0.52], "O26": [8.94, 4.2, 5.61], "O27": [11.17, 8.93, 13.4], "O28": [5.04, 3.06, 3.08], "O31": [8.29, 5.0, 11.12], "O34": [9.14, 3.71, 3.04], "O38": [2.6, 0.46, 2.01], "O49": [8.76, 1.71, 6.18], "O54": [0.25, 0.48, 0.4], "O55": [9.57, 6.56, 0.88], "O58": [10.15, 11.48, 10.73], "O59": [1.65, 2.59, 0.83], "O60": [7.34, 3.46, 7.58], "O61": [5.97, 4.11, 0.83], "O64": [9.53, 2.58, 11.0], "O67": [0.21, 1.35, 7.13], "O70": [1.39, 5.7, 10.87], "O71": [0.63, 5.22, 2.59], "Si77": [8.41, 4.59, 4.16], "Si78": [9.7, 4.17, 11.09], "Si81": [4.91, 3.07, 1.45], "Si90": [1.77, 0.97, 0.69], "Zr91": [2.79, 11.34, 4.5], "Zr97": [1.59, 4.63, 0.95], "Zr102": [10.23, 5.16, 2.16], "Cu109": [10.41, 0.9, 5.53]}}, {"charge": "+2", "unpaired_electrons": 1, "carriers": "on or beside the defect", "lowest_of_the_charges_tried_at_fermi_levels": "above 0.47 eV and below 1.58 eV", "formation_energy_in_r2scan_ev": -2.11, "correction_included_in_hse06_ev": 1.04, "bonds_of_the_added_Cu": "O at 1.88, O at 1.96, O at 1.96, O at 2.26 Å", "atoms_with_most_spin": [{"atom": "Cu109", "spin": 0.76}], "other_minima": [{"uncorrected_energy_over_this_in_hse06_ev": 0.21, "unpaired_electrons": 1}, {"uncorrected_energy_over_this_in_hse06_ev": 0.55, "unpaired_electrons": 1}], "unpaired_electrons_tried_in_either_method": [1], "starts": {"HSE06": 3, "r²SCAN": 19}, "largest_force_ev_per_angstrom": 0.022, "relaxed_positions_of_atoms_that_moved_over_0.15_angstrom": {"O1": [0.42, 11.26, 5.57], "O9": [8.71, 11.28, 5.39], "O18": [7.59, 11.27, 7.78], "O49": [8.75, 1.77, 6.13], "O60": [7.3, 3.39, 7.66], "O67": [0.18, 1.34, 7.1], "Cu109": [10.4, 0.93, 5.48]}}, {"charge": "+1", "unpaired_electrons": 0, "carriers": "on or beside the defect", "lowest_of_the_charges_tried_at_fermi_levels": "above 1.58 eV and below 4.73 eV", "formation_energy_in_r2scan_ev": -1.19, "correction_included_in_hse06_ev": 0.32, "bonds_of_the_added_Cu": "O at 1.98, O at 1.99 Å", "unpaired_electrons_tried_in_either_method": [0, 2], "starts": {"HSE06": 2, "r²SCAN": 21}, "largest_force_ev_per_angstrom": 0.038, "relaxed_positions_of_atoms_that_moved_over_0.15_angstrom": {"O1": [0.47, 11.6, 5.06], "O3": [10.1, 10.22, 3.63], "O10": [2.47, 10.26, 6.32], "O11": [9.89, 2.89, 8.01], "O12": [5.31, 7.87, 4.85], "O15": [11.39, 9.08, 5.46], "O19": [10.08, 3.69, 0.75], "O22": [7.13, 4.29, 4.26], "O26": [9.15, 4.35, 6.02], "O30": [4.71, 5.46, 4.17], "O34": [9.72, 3.49, 3.61], "O50": [11.4, 6.53, 6.93], "O65": [0.8, 3.86, 8.25], "O69": [8.98, 5.93, 3.81], "Si75": [5.53, 4.08, 4.27], "Si77": [8.73, 4.45, 4.48], "Si85": [0.11, 10.04, 4.54], "Si88": [4.04, 6.9, 4.48], "Zr94": [1.39, 11.17, 7.83], "Zr101": [10.51, 8.19, 7.05], "Zr106": [4.23, 9.35, 6.09], "Cu109": [10.72, 1.81, 4.01]}}, {"charge": "0", "unpaired_electrons": 1, "carriers": "on or beside the defect", "formation_energy_in_r2scan_ev": 2.74, "bonds_of_the_added_Cu": "O at 1.89, O at 1.90 Å", "atoms_with_most_spin": [{"atom": "Zr91", "spin": 0.38, "from_the_added_atom_angstrom": 2.9, "bonds": "O at 1.99, O at 2.02, O at 2.24, O at 2.24, O at 2.37, O at 2.39 Å"}, {"atom": "Cu109", "spin": 0.22}, {"atom": "Zr94", "spin": 0.12, "from_the_added_atom_angstrom": 2.8, "bonds": "O at 2.02, O at 2.06, O at 2.10, O at 2.10, O at 2.18, O at 2.30 Å"}], "other_minima": [{"uncorrected_energy_over_this_in_hse06_ev": 0.11, "unpaired_electrons": 1}], "unpaired_electrons_tried_in_either_method": [1], "starts": {"HSE06": 3, "r²SCAN": 24}, "largest_force_ev_per_angstrom": 0.03, "relaxed_positions_of_atoms_that_moved_over_0.15_angstrom": {"O1": [0.5, 10.98, 5.52], "O3": [10.21, 9.91, 3.74], "O9": [8.61, 11.2, 5.31], "O15": [11.52, 8.45, 5.39], "O18": [7.74, 11.19, 7.77], "O21": [3.69, 1.51, 5.09], "O38": [1.99, 0.72, 2.24], "O39": [9.05, 9.22, 8.91], "O40": [11.31, 9.73, 7.71], "O47": [5.44, 3.46, 5.67], "O49": [8.72, 1.78, 6.25], "O53": [2.68, 11.89, 0.24], "O54": [0.01, 0.43, 0.33], "O68": [9.9, 8.69, 11.21], "O72": [6.35, 1.02, 5.32], "Si73": [5.06, 1.85, 5.82], "Si85": [0.18, 9.6, 4.69], "Si87": [7.78, 0.55, 5.89], "Si90": [1.47, 1.07, 0.73], "Zr91": [2.48, 11.37, 4.55], "Zr94": [1.26, 11.03, 7.56], "Cu109": [13.58, 2.03, 5.78]}}, {"charge": "−1", "unpaired_electrons": 0, "carriers": "on or beside the defect", "lowest_of_the_charges_tried_at_fermi_levels": "above 4.73 eV", "formation_energy_in_r2scan_ev": 6.36, "correction_included_in_hse06_ev": 0.02, "bonds_of_the_added_Cu": "O at 1.81, Si at 2.16 Å", "other_minima": [{"uncorrected_energy_over_this_in_hse06_ev": 0.25, "unpaired_electrons": 0}], "unpaired_electrons_tried_in_either_method": [0], "starts": {"HSE06": 2, "r²SCAN": 27}, "largest_force_ev_per_angstrom": 0.019, "relaxed_positions_of_atoms_that_moved_over_0.15_angstrom": {"O1": [0.68, 10.84, 5.51], "O3": [10.19, 9.97, 3.81], "O9": [8.54, 11.23, 5.35], "O10": [2.54, 9.61, 6.99], "O11": [10.29, 3.3, 7.67], "O12": [5.15, 7.86, 4.82], "O15": [11.51, 8.36, 5.33], "O16": [5.28, 1.94, 7.69], "O18": [7.75, 11.19, 7.82], "O21": [1.65, 1.75, 4.08], "O22": [6.94, 5.01, 4.01], "O33": [1.25, 9.62, 3.43], "O35": [3.87, 10.67, 4.7], "O37": [0.08, 1.82, 9.65], "O38": [2.47, 0.45, 1.64], "O39": [9.04, 9.17, 8.93], "O40": [11.24, 9.74, 7.68], "O44": [0.93, 10.91, 9.64], "O47": [5.65, 3.55, 5.78], "O49": [8.68, 1.81, 6.31], "O53": [2.79, 12.0, -0.22], "O54": [0.15, 0.37, 0.16], "O59": [1.46, 2.62, 0.4], "O60": [7.64, 3.66, 7.92], "O65": [1.26, 3.72, 8.37], "O67": [0.68, 1.4, 7.09], "O69": [9.03, 6.24, 3.87], "O72": [6.29, 1.06, 5.44], "Si73": [5.03, 1.95, 6.0], "Si74": [0.25, 2.48, 8.19], "Si75": [5.53, 4.25, 4.31], "Si85": [0.18, 9.53, 4.66], "Si90": [1.63, 1.05, 0.36], "Zr91": [2.19, 11.53, 4.12], "Zr94": [1.27, 10.98, 7.62], "Zr96": [5.67, 4.05, 8.09], "Zr106": [4.24, 9.41, 6.18], "Cu109": [14.49, 2.13, 5.03]}}]}